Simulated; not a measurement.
{"property": "migration barrier of a dopant or an impurity", "host": "Si2N2O", "host_structure": "orthorhombic", "guest": "Co", "defect": "interstitial Co", "charge": 0, "unpaired_electrons": 1, "choice_of_charge": "A rough first look in r²SCAN tried the charges +3, +2, +1 and 0, and set aside +3, for which it had no lowest form that held its carriers. This one was taken as the lowest of the rest over part of the gap. It needn't be the stable one at a given Fermi level.", "definition": "The highest point of the lowest path that was found on which the guest can travel without end in at least one direction, counted from the defect's lowest form (a form is a relaxed local minimum), at a fixed charge and spin. As for diffusion in equilibrium, the path needn't pass through that form, though a guest that starts there has to get out of it first. The guest may take a host atom's site while that atom stays beside it (within 3.3 Å for the lowest form, unless the path has a lower one, and about 4.7 Å on the way, or 0.3 Å more in the larger cell). It leaves out the energy to form the defect, and any trapping at others.", "method": "Plane-wave PAW DFT in our DFT code, on the host's r²SCAN lattice, with the supercell fixed and all atoms free. Forms were relaxed from many starts and joined by climbing-image elastic bands, in r²SCAN at 420 eV, in 80 sites with one mean-value k-point. The search then went on from its low forms and hops in 240 sites with the Γ point. In all it took 189 relaxations and 128 bands in r²SCAN. r²SCAN's barrier is from single points on the deciding structures, at 520 eV with one mean-value k-point. HSE06's adds to each of those the change from r²SCAN to HSE06 in the 80-site cell, where both relaxed the forms and the bands. HSE06 had no search of its own. The number of unpaired electrons was held, and a path on which it changes could be lower. There is no zero-point, thermal, spin–orbit or added dispersion term.", "known_errors": "Against measured barriers of interstitials, r²SCAN missed 13 in covalent semiconductors, mostly silicon, by 0.11 eV on average (at worst 0.75 too low); 5 of H, Li and He in TiO₂, SnO₂ and In₂O₃ by 0.42 eV on average (at worst 1.15 too low); and 10 loosely measured ones, most in nitrides, by 0.43 eV on average (at worst 1.15 too low). HSE06 did about as well. None was of a halogen or in HfO₂, ZrO₂ or Al₂O₃, and a measured barrier can include trapping or be along a harder direction. The search can miss a lower form or path. A second one, with other random starts and twice the effort, moved 3 of 97 barriers by over 0.1 eV. VASP, on the same structures, came within 0.02 eV of 18 r²SCAN barriers of closed-shell defects in hosts with a gap, on average, and 0.11 at worst.", "migration_barrier_eV": {"r2SCAN": 0.64, "HSE06": 0.53}, "r2SCAN_barrier_is_for_travel": "along [0 0 1]", "directions": {"about": "These are r²SCAN's as relaxed, and those by extent count from form A. Directions and planes are in the conventional cell, and stand for their equivalents, which together may span more dimensions than one path does. All but the lowest had a lighter search, and so are upper bounds.", "r2SCAN_barriers_by_extent_of_travel_eV": {"along [0 0 1]": 0.64, "within the (1 0 0) plane": 2.12}}, "path": {"about": "Structures and energies here are r²SCAN's as relaxed, before the final single points, and energies count from form A. A letter stands for all of a form's copies by symmetry, and a hop may be taken either way. Up to five of the lowest forms are listed, with those on the path. Other atoms than those named may lie well off their sites.", "forms": {"A": {"r2SCAN_energy_eV": 0.0, "is": "Co between the sites. Nearest to the guest are 2 N at 2.01 Å, 1 O at 2.24 Å and 2 Si at 2.37 Å."}, "B": {"r2SCAN_energy_eV": 0.1, "is": "Co between the sites. Nearest to the guest are 2 N at 1.97 Å, 2 Si at 2.32 to 2.33 Å and 1 O at 2.35 Å."}, "C": {"r2SCAN_energy_eV": 0.21, "is": "Co between the sites. Nearest to the guest are 2 N at 2.03 to 2.21 Å, 1 O at 2.12 Å and 2 Si at 2.32 to 2.36 Å."}, "D": {"r2SCAN_energy_eV": 0.22, "is": "Co between the sites. Nearest to the guest are 1 O at 2.02 Å, 1 N at 2.03 Å, 2 Si at 2.40 Å and 1 N at 2.50 Å."}, "E": {"r2SCAN_energy_eV": 0.25, "is": "Co between the sites. Nearest to the guest are 2 N at 2.02 to 2.03 Å and 2 Si at 2.37 to 2.39 Å."}, "F": {"r2SCAN_energy_eV": 0.45, "is": "Co between the sites. Nearest to the guest are 2 O at 1.96 to 2.07 Å."}}, "hops": [{"hop": 1, "between": ["A", "D"], "largest_moves": "Co by 0.7 Å", "r2SCAN_energies_along_it_eV": [0.0, 0.02, 0.12, 0.22, 0.22]}, {"hop": 2, "between": ["D", "F"], "largest_moves": "Co by 1.6 Å", "r2SCAN_energies_along_it_eV": [0.22, 0.39, 0.49, 0.64, 0.45], "is_the_highest": true, "its_moments_or_occupations_change_on_the_way": true}, {"hop": 3, "between": ["C", "F"], "largest_moves": "Co by 1.3 Å", "r2SCAN_energies_along_it_eV": [0.21, 0.39, 0.6, 0.51, 0.45]}, {"hop": 4, "between": ["C", "D"], "largest_moves": "Co by 1.4 Å", "r2SCAN_energies_along_it_eV": [0.21, 0.49, 0.49, 0.38, 0.22]}], "a_sequence_of_hops_that_repeats": [1, 2, 3, 4, 1], "at_the_highest_saddle": "Nearest to the guest are 2 O at 2.01 to 2.14 Å and 1 Si at 2.49 Å."}, "r2SCAN_as_relaxed_by_sites_in_the_supercell_eV": {"80": 0.64, "240": 0.64, "80, for the larger cell's form and saddle": 0.64}, "structures": {"about": "The cells are the host's r²SCAN ones. The atoms are those within 4.5 Å of the guest, in Å from it, as r²SCAN relaxed them. The saddle needn't lie beside the lowest form.", "space_group": "Cmc2_1 (36)", "conventional_cell_ang": [[8.884, 0.0, 0.0], [0.0, 5.501, 0.0], [0.0, 0.0, 4.856]], "supercell_ang": [[8.884, 11.003, 0.0], [8.884, -11.003, 0.0], [8.884, 0.0, -14.568]], "lowest_form": ["Co 0.00 0.00 0.00", "N 1.89 0.31 -0.63", "N -1.89 0.31 -0.62", "O 0.00 -0.21 2.23", "Si 1.39 1.91 0.16", "Si -1.39 1.91 0.16", "O 0.00 -0.17 -2.56", "O 0.00 2.83 0.01", "Si 1.59 0.17 -2.34", "Si -1.59 0.17 -2.34", "Si 1.58 0.18 2.54", "Si -1.58 0.18 2.54", "Si 2.88 -0.92 0.13", "Si -2.88 -0.92 0.13", "N 1.91 1.70 1.81", "N -1.91 1.70 1.81", "N 2.52 -1.06 1.80", "N -2.53 -1.06 1.80", "O 0.00 -3.32 -0.13", "N 2.51 -2.43 -0.63", "N -2.51 -2.43 -0.63", "N 2.52 3.03 -0.62", "N -2.52 3.03 -0.62", "Si 1.57 -3.67 0.12", "Si -1.57 -3.67 0.12", "N 1.94 1.68 -3.07", "N -1.95 1.68 -3.07", "N 2.51 -1.07 -3.07", "N -2.51 -1.07 -3.07", "O 4.44 -0.57 -0.15", "O -4.44 -0.57 -0.15"], "highest_saddle": ["Co 0.00 0.00 0.00", "O 0.29 -1.84 -0.78", "O 0.20 1.26 1.71", "Si -1.33 -2.07 -0.35", "N -1.62 1.73 -1.11", "Si -2.60 0.49 -0.36", "N -2.40 0.43 1.37", "N -2.45 -1.03 -1.17", "Si 1.86 -2.20 -0.42", "Si -1.39 1.64 2.06", "N 2.17 1.78 -1.15", "N 2.74 0.40 1.28", "Si 1.80 1.64 2.03", "Si 3.12 0.55 -0.40", "N -1.72 -2.35 1.32", "N 2.82 -0.98 -1.15", "O 0.25 1.31 -3.11", "N 2.17 -2.34 1.27", "Si -1.32 1.62 -2.82", "Si -1.32 3.28 -0.38", "Si -2.67 -1.12 2.08", "O 0.25 3.64 -0.64", "Si 1.82 1.64 -2.83", "Si 1.82 3.31 -0.40", "N -1.70 3.15 1.29", "Si 3.11 -1.11 2.03", "N 2.16 3.15 1.28", "Si -2.70 -1.13 -2.85", "N -1.66 -3.66 -1.10", "N -2.28 0.40 -3.57", "O -4.17 0.92 -0.64", "Si 3.14 -1.11 -2.84", "N 2.20 -3.72 -1.15", "N -1.69 1.78 3.74", "N -2.28 -0.97 3.75"]}, "warnings_in_any_run_including_those_set_aside": {"cutoff_below_recommended": "The cutoff of 420 eV is below the recommended 500 eV.", "changed_orbitals": "An atom's p, d or f electrons moved to other orbitals or atoms between two SCF runs.", "changed_spin": "The magnetic moment of an atom or the cell changed by 0.4 Bohr magnetons between two SCF runs.", "lost_moment": "An atom or the cell lost its initial magnetic moment.", "neb_electronic_states": "The barrier may be based on energies from two different electronic states.", "barrier_in_doubt": "The path is highest at an end point, so it has no barrier, to the accuracy of force_tolerance.", "neb_end_point": "The last end point has a residual force of 0.226 eV/Å, so the barrier from this end point is underestimated."}, "run_times": ["a first look at one charge, with several r²SCAN relaxations side by side, in our DFT code (81 atoms): 321 s on 16 vCPUs (AMD EPYC).", "a stretch of the search, which is many r²SCAN relaxations and elastic bands, in our DFT code, 7 runs (81 to 241 atoms): 1,540 to 7,297 s each on 16 vCPUs (AMD EPYC).", "r²SCAN single point, in our DFT code, 2 runs (81 atoms): 21 to 24 s each on 16 vCPUs (AMD EPYC).", "r²SCAN single point, at the higher cutoff and on the finer mesh, in our DFT code, 5 runs (241 atoms): 86 to 124 s each on 16 vCPUs (AMD EPYC).", "relaxations in r²SCAN and then in HSE06, in our DFT code, 2 runs (81 atoms): 158 to 185 s each on 16 vCPUs (AMD EPYC).", "elastic bands in r²SCAN and then in HSE06, with their ends' relaxations, in our DFT code, 3 runs (81 atoms): 948 to 1,671 s each on 16 vCPUs (AMD EPYC).", "HSE06 single point, in our DFT code (81 atoms): 109 s on 16 vCPUs (AMD EPYC)."]}